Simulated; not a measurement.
{"formula": "V2O3", "space_group": "P1", "property": "relaxed structure and formation energy", "method": {"name": "r²SCAN+U (U = 1 eV on V)", "program": "dft", "known_error": "On oxides and halides with a U in our tests, it missed measured formation enthalpies by 0.03 eV per atom and volumes by 1% on average. Its competing phases and elements may have used any of our builds. Put on one zero, their energies agreed within 0.13 meV per atom in nine of ten, but about one magnetic run in fifty ended in another state."}, "notes": ["A learned potential took the relaxation's first steps, and DFT finished it. No distortion of lower symmetry was looked for, except any that an order of spins or orbitals brings, so the crystal may be unstable against one.", "The hull is built from a list of measured and predicted phases of these elements, in the same method. Most of those were relaxed by a learned potential and then loosely by DFT, which in a few left the potential's cell as it was.", "The energies of the metals with a U, and of O₂, F₂ and Cl₂, each have a shift that is fitted to measured formation enthalpies.", "A label such as V1 counts that element's sites, in the structure's order.", "The formation energy is relative to V's fitted energy and O₂'s fitted energy.", "Its gap is called direct or indirect in the zone of the magnetic cell, which is twice as large as the crystal's primitive cell and folds its bands.", "In our tests on oxides, the gap in r²SCAN with a U missed measured ones by 0.5 eV on average, and was about as often too wide as too narrow.", "r²SCAN+U can choose the wrong magnetic order, or give one to a crystal that really has none."], "caution": "Some of these results are doubtful; see the notes after them.", "structure": {"cell": {"a": 3.033, "b": 6.519, "c": 7.662, "alpha": 79.9, "beta": 89.86, "gamma": 76.57}, "sites": [["V", "1a", 0, 0, 0], ["V", "1a", 0.056, 0.8999, 0.6571], ["V", "1a", 0.3322, 0.3486, 0.6134], ["V", "1a", 0.377, 0.2486, 0.2712], ["V", "1a", 0.6352, 0.6873, 0.3154], ["V", "1a", 0.6982, 0.5614, 0.9532], ["O", "1a", 0.1529, 0.7013, 0.4759], ["O", "1a", 0.1603, 0.6262, 0.1341], ["O", "1a", 0.2273, 0.55, 0.7924], ["O", "1a", 0.4767, 0.0561, 0.5143], ["O", "1a", 0.5083, 0.9728, 0.1756], ["O", "1a", 0.568, 0.8711, 0.8594], ["O", "1a", 0.8156, 0.378, 0.4119], ["O", "1a", 0.8587, 0.2773, 0.0956], ["O", "1a", 0.9097, 0.1935, 0.7572]], "relaxed_in": "r²SCAN+U (U = 1 eV on V)", "before_relaxation": {"source": "a calculated one from the Materials Project", "space_group": "P1", "cell": {"a": 3.112, "b": 6.869, "c": 7.614, "alpha": 81.01, "beta": 89.28, "gamma": 77.32}, "sites": [["V", "1a", 0, 0, 0], ["V", "1a", 0.0231, 0.9337, 0.6374], ["V", "1a", 0.3366, 0.338, 0.6245], ["V", "1a", 0.3606, 0.2629, 0.2633], ["V", "1a", 0.6324, 0.6975, 0.3172], ["V", "1a", 0.7081, 0.5649, 0.9518], ["O", "1a", 0.1308, 0.7341, 0.4734], ["O", "1a", 0.1572, 0.6341, 0.1346], ["O", "1a", 0.259, 0.5114, 0.8077], ["O", "1a", 0.4445, 0.081, 0.5026], ["O", "1a", 0.5029, 0.9799, 0.1701], ["O", "1a", 0.5866, 0.8612, 0.8409], ["O", "1a", 0.7945, 0.4009, 0.4203], ["O", "1a", 0.8562, 0.2808, 0.0955], ["O", "1a", 0.9125, 0.1843, 0.7605]]}}, "values": {"formation_energy_eV_per_atom": -2.451, "energy_above_hull_meV_per_atom": 65, "band_gap_eV": 1.44, "gap_is_direct": false, "least_direct_gap_eV": 1.47, "density_g_per_cm3": 5.15, "volume_Å3_per_atom": 9.66, "magnetic_order": "antiferromagnetic", "kind_of_order_is_decided_in_this_method": true, "net_moment_μB_per_formula_unit": 0.0, "dimensions_of_bonding": 3, "is_polar": true, "nearest_neighbours_Å": {"V–O": 1.9}, "neighbours": {"V1 and V4": "7 O (6 at 2.00 to 2.12 and 1 at 2.41 to 2.44 Å)", "V2 and V3": "7 O at 2.02 to 2.29 Å", "V5 and V6": "6 O at 1.90 to 2.15 Å [VO₆ octahedron, uneven bonds, angles 83 to 104°]", "O1": "4 V (3 at 1.90 to 2.04 and 1 at 2.29 Å)", "O2": "6 V at 2.12 to 2.44 Å", "O3, O4 and O9": "4 V at 1.91 to 2.27 Å", "O5 and O8": "4 V at 1.93 to 2.02 Å", "O6 and O7": "5 V at 1.97 to 2.16 Å"}, "shortest_distances_of_other_pairs_Å": {"V–V": 2.81}, "lowest_mixture_of_other_formulas": [{"formula": "V3O5", "space_group": "P-1", "share_of_atoms": 0.533, "formation_energy_eV_per_atom": -2.519, "structure_is_from": "the Materials Project"}, {"formula": "V3O4", "space_group": "I4_1md", "share_of_atoms": 0.467, "formation_energy_eV_per_atom": -2.413, "structure_is_by_analogy": true}], "energy_above_that_mixture_meV_per_atom": 18}, "measured": ["Measured on V2O3 (monoclinic, antiferromagnetic insulator, C2/c): band gap 0.75 eV (single crystal, optical conductivity).", "Measured on V2O3 (phase not stated): band gap 0.6 eV (approximate, insulating phase below about 150 K).", "Measured on V2O3 (C2/c): band gap 0.6 eV (at an unstated temperature).", "Measured on V2O3 (rhombohedral, R-3c): density 4.82 g/cm³.", "Measured on V2O3 (corundum, R-3c): density 4.87 g/cm³ (given as specific gravity).", "Measured on V2O3 (R-3c): density 4.87 g/cm³ (293 K).", "Measured on V2O3 (rhombohedral, R-3c): formation enthalpy -1219.6 kJ/mol, or -2.5281 eV/atom (298 K).", "Measured on V2O3 (hexagonal, R-3c): formation enthalpy -1218.8 kJ/mol (298 K).", "Measured on V2O3 (Al2O3 type, R-3c): formation enthalpy -1238 kJ/mol.", "Measured on V2O3 (monoclinic, C2/c): optical gap 0.66 eV (low-temperature insulating phase).", "Measured on V2O3 (R-3c): volume 9.91 Å³/atom (diffraction).", "Measured on V2O3 (R-3c): volume 9.86 Å³/atom (diffraction)."], "notes_on_the_results": {"notes": ["The crystal's structure is within 0.1 Å of space group C2.", "Through their 7 O, V1 and V4 each share a face with 1 V, edges with 8 V, and corners with 6 V. Through their 7 O, V2 and V3 each share a face with 1 V, edges with 7 V, and corners with 6 V. Through their 6 O, V5 and V6 each share edges with 9 V, and corners with 5 V (V–O–V 121 to 179°).", "The crystal lies 65 meV per atom above another structure of this formula, a measured one (COD 1532125) in space group C2/c. That structure has a formation energy of −2.517 eV per atom and 10.1 Å³ per atom, and is listed with 10 atoms in its primitive cell. On its own mesh of k-points, that structure's gap is 0.8 eV in r²SCAN+U (a full calculation may find another magnetic order, and a gap that differs by about 1 eV).", "Occupations of the d shells' natural orbitals, out of 1 for each spin, with U = 1 eV on V: V1, majority 0.98, 0.97, 0.23, 0.22, 0.19 and minority 0.20, 0.18, 0.15, 0.09, 0.08; V2, majority 0.97 × 2, 0.25, 0.22, 0.18 and minority 0.20, 0.19, 0.13, 0.08 × 2; V3, majority 0.97 × 2, 0.25, 0.22, 0.18 and minority 0.20, 0.19, 0.13, 0.08 × 2; V4, majority 0.98, 0.97, 0.24, 0.22, 0.19 and minority 0.20, 0.18, 0.15, 0.09, 0.08. Other sites are left out.", "The electrons with a U may settle in several states, and this is the lowest that a search found in this cell."]}, "run_times": {"relaxation_and_ground_state": ["The learned potential PET-OMat, first guess at the structure, which DFT may not use (15 atoms): 11 s on 4 vCPUs (AMD EPYC).", "r²SCAN+U single point, 79 runs (spin-polarised): from 9 s (15 atoms, 72 k-points) to 1.8 min (30 atoms, 144 k-points) on 16 vCPUs, summing to 28 min.", "r²SCAN+U single point (15 atoms, 84 k-points, light settings): 18 s on 4 vCPUs (AMD EPYC).", "r²SCAN+U search for the lowest filling of the orbitals, 2 runs (spin-polarised, light settings): 66 s (30 atoms, 12 k-points) and 78 s (15 atoms, 20 k-points) on 4 vCPUs (AMD EPYC).", "r²SCAN+U relaxation, 13 runs (spin-polarised): from 47 s (30 atoms, 45 k-points, 6 steps) to 3.1 min (30 atoms, 36 k-points, 10 steps) on 16 vCPUs (AMD EPYC), summing to 21 min.", "r²SCAN+U single point with band energies, 2 runs (30 atoms, 144 k-points, spin-polarised): 52 s (bands at 14 k-points) and 86 s (bands at 101 k-points) on 16 vCPUs (AMD EPYC).", "Together these used 14 vCPU-hours."]}}